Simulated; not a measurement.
{"formula": "LiIO3", "space_group": "P6_3", "property": "relaxed structure and ground state", "method": {"name": "PBE", "program": "dft", "in_general": "The crystal is relaxed with density functional theory in a plane-wave PAW code, using PBE, a GGA functional, with spin. DFT starts from a learned potential's guess (PET-MAD or PET-OMat) where that lies near the starting structure, and from the starting structure too where the guess goes far. A few collinear magnetic orders are tried wherever a moment survives, and the relaxation keeps the starting symmetry unless such an order lowers it. All this is at 0 K, for perfectly ordered crystals, without zero-point energy, spin–orbit coupling, a Hubbard U or long-range dispersion forces."}, "values": {"volume_Å3_per_atom": 14.08, "density_g_per_cm3": 4.29, "formation_energy_eV_per_atom": -0.925, "band_gap_eV": 3.68, "least_direct_gap_eV": 3.79, "magnetic_order": "none"}, "structure": {"cell": {"a": 5.535, "c": 5.305}, "sites": [["Li", "2a", 0, 0, 0], ["I", "2b", "1/3", "2/3", 0.073], ["O", "6c", 0.0886, 0.7492, 0.2319]], "relaxed_in": "PBE", "starting_structure": "a measured one from the Crystallography Open Database", "before_relaxation": {"space_group": "P6_3", "cell": {"a": 5.478, "c": 5.17}, "sites": [["Li", "2a", 0, 0, 0], ["I", "2b", "1/3", "2/3", 0.089], ["O", "6c", 0.094, 0.7515, 0.2542]]}}, "measured": ["Measured at an unlisted temperature: a = 5.478 Å and c = 5.170 Å (Acta Crystallographica 21, 841, 1966; COD 2310421). The relaxed volume is 4.8% larger. In the measured cell, the relaxed fractional coordinates put every atom within 0.09 Å of its measured place."], "notes_on_the_results": {"notes": ["Relaxed LiIO₃: space group P6_3, 10 atoms in the primitive cell, 14.08 Å³ per atom, 4.29 g/cm³", "Neighbours: Li has 6 O (3 at 2.09 and 3 at 2.21 Å) [LiO₆ octahedron, angles 83 to 94°]. I has 3 O at 1.84 Å [IO₃ trigonal pyramid]. O has 1 I at 1.84 Å and 2 Li at 2.09 and 2.21 Å. The shortest Li–Li distance is 2.65 Å.", "Formation energy: −0.925 eV per atom, from bcc Li (space group Im-3m), solid I₂ (space group Cmce) and O₂ molecules.", "Magnetism: no moments survive from a start with parallel spins.", "Band gap (PBE): 3.68 eV, indirect, from Γ to K. The least direct gap is 3.79 eV, at a point near k = (0.33, 0.33, 0.06). Here k is in the reciprocal axes of the conventional cell."]}, "run_times": {"this_calculation": ["PBE single point, 2 runs (10 atoms): 4 s (7×7×7 k-mesh) and 8 s (5×5×5 k-mesh, spin-polarised) on 4 vCPUs (Intel Xeon).", "PBE relaxation (10 atoms, 5×5×5 k-mesh, 9 steps): 24 s on 4 vCPUs (Intel Xeon).", "PBE single point with band energies, 3 runs (10 atoms, 80 k-points): from 6 s (bands at 33 k-points) to 10 s (bands at 73 k-points) on 4 vCPUs (Intel Xeon), summing to 22 s.", "Together these used 3.9 vCPU-minutes."]}}